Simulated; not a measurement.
{"formula": "CsZnSnBr5", "space_group": "C2/c", "property": "Mössbauer parameters", "of": {"nucleus": "119Sn"}, "method": {"name": "r²SCAN+rVV10", "program": "dft", "known_error": "In our tests its isomer shifts missed 27 measured ones by 0.12 mm/s on average, and its splittings were typically a quarter off, and too large for tin(II)."}, "notes": ["The parameters are for atoms at rest. Velocities are for the γ ray of 23.87 keV. The splitting has the sign of eQVzz, for the excited level's tabulated quadrupole moment Q of −132 mb (Stone, IAEA, INDC(NDS)-0833, 2021).", "The isomer shift is against CaSnO₃ or SnO₂, from the density at the nucleus by a straight line that is fitted to the measured shifts of 27 sites. How well it ranks similar crystals hasn't been tested.", "Spin–orbit coupling is left out, which can move the gradients at and beside Sn. In our tests it moved some heavy elements' by next to nothing, and Bi's in Bi₂Se₃ by over half.", "The remaining notes are on the crystal's structure and ground state.", "The gap of a halide in r²SCAN+rVV10 is typically 25 to 35% too narrow, by our tests."], "values": {"sites": {"Sn": {"isomer_shift_mm_per_s": 4.21, "quadrupole_splitting_mm_per_s": 0.89, "Vzz_1e21_V_per_m2": -10.7, "asymmetry": 0.24, "Vzz_axis": "towards a neighbouring Br"}}}, "structure": {"cell": {"a": 9.655, "b": 13.015, "c": 10.278, "beta": 114.81}, "sites": [["Cs", "4e", 0, 0.3582, 0.25], ["Zn", "4e", 0, 0.6891, 0.25], ["Sn", "4a", 0, 0, 0], ["Br", "4e", 0, 0.0919, 0.25], ["Br", "8f", 0.1136, 0.2117, 0.6224], ["Br", "8f", 0.184, 0.4153, 0.9416]], "relaxed_in": "r²SCAN+rVV10", "starting_structure": "a calculated one from the Alexandria database"}, "ground_state": {"method": "r²SCAN+rVV10", "program": "dft", "energy_above_hull_meV_per_atom": 56, "magnetic_order": "none"}, "notes_on_the_results": {"notes": ["By Löwdin's projections, Sn's valence shell holds 1.95 s and 1.42 p electrons, of which the p orbital along the axis of Vzz holds 0.53 electrons, and the two across it 0.45 each on average. These counts move charge from anions to cations, so they compare only between sites with like neighbours, and to about 0.03 electron. In our tests an imbalance of under 0.2 electron followed the gradient poorly. In a few test crystals an s electron was worth about +3.6 mm/s of shift, and a p electron −0.4."]}, "run_times": {"this_property": ["r²SCAN+rVV10 single point with electric field gradients (16 atoms, 84 k-points): 28 s on 16 vCPUs (Intel Xeon).", "r²SCAN+rVV10 single point (16 atoms, 84 k-points): 24 s on 16 vCPUs (Intel Xeon).", "Together these used 14 vCPU-minutes."]}}